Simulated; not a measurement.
{"formula": "Pt2TaAl", "space_group": "P4/mmm", "property": "orbital make-up of the electronic states", "method": {"name": "r²SCAN, with Löwdin's projections of the states", "program": "our DFT code", "known_error": "In our tests on 61 crystals, our DFT code and VASP agreed within 0.05 eV on a centre and 1 point on a share nine times in ten, but another choice of orbitals often changes a share by 10 to 60% of itself, and typically moves a centre by 0.1 eV, or by 0.3 for an early metal's d and 0.7 for a metal's p."}, "notes": ["Our DFT code projects the states on free atoms' orbitals, made orthogonal by Löwdin's method, and our own script averages over energy, so counts and shares are approximate.", "A shell's centre is the mean energy of the middle 80% of its filled states, over all its element's atoms, and its marks are the means around their 10% and 90% points. Its count includes its share of the bonds, so a formally empty shell has one too.", "Energies are from the Fermi level, and states are counted down to −12 eV, or −17 for Ta 5d and Al 3p. A shell may have gaps between its marks, so its centre is a mean and needn't be a level. Weight in a distant band can pull a mark far out, and the centre too.", "Densities of states are of both spins, and are converged to about 5%, except beside narrow peaks and in dips. Those at the Fermi level are averaged over about 0.1 eV, so beside a steep edge they take in its tail.", "The rest of the states lies in shells that aren't named, such as most elements' outer s, or in no orbital, as between the atoms. Most metals' empty p shells aren't projected on, so their neighbours' counts and shares take in part of that weight.", "These states are calculated without spin–orbit coupling, which would split Pt 5d and Ta 5d."], "values": {"filled_shells": {"Pt 5d": {"electrons_per_atom": 9.0, "centre_eV": -4.68, "lower_mark_eV": -6.8, "upper_mark_eV": -2.5}, "Ta 5d": {"electrons_per_atom": 4.0, "centre_eV": -2.92, "lower_mark_eV": -6.3, "upper_mark_eV": -0.5}, "Al 3p": {"electrons_per_atom": 2.3, "centre_eV": -5.52, "lower_mark_eV": -9.3, "upper_mark_eV": -1.6}}, "states_at_the_fermi_level_per_eV_per_atom": 0.58, "mean_states_per_eV_per_atom_in_ranges_from_the_fermi_level": {"−1.5 to 0 eV": 0.45, "−0.3 to 0 eV": 0.55, "0 to 0.3 eV": 0.68, "0 to 1.5 eV": 0.55}, "shares_at_the_fermi_level_percent": {"Ta 5d": 39, "Pt 5d": 38, "Al 3p": 11, "the rest": 12}, "states_at_the_fermi_level_per_eV_per_atom_of_its_element": {"Pt 5d": 0.44, "Ta 5d": 0.89, "Al 3p": 0.25}}, "structure": {"cell": {"a": 2.895, "c": 7.265}, "sites": [["Pt", "2g", 0, 0, 0.2749], ["Ta", "1c", 0.5, 0.5, 0], ["Al", "1d", 0.5, 0.5, 0.5]], "relaxed_in": "r²SCAN", "starting_structure": "a calculated one from the Alexandria database"}, "ground_state": {"method": "r²SCAN", "program": "our DFT code", "energy_above_hull_meV_per_atom": 60, "magnetic_order": "none"}, "notes_on_the_results": {"notes": ["Within 1.5 eV of the Fermi level the density of states, per eV and atom and averaged over about 0.1 eV, is highest (0.75) at +0.30 eV. It stays above half of that from −0.53 to +1.48 eV. Within 1.5 eV of the Fermi level it is lowest (0.34) at −0.75 eV."]}, "run_times": {"this_property": ["Our DFT code, r²SCAN single point with density of states (4 atoms, 720 k-points, 4,761-point k-mesh for the density of states): 20 s on 4 vCPUs (AMD EPYC)."]}}